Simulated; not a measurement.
{"formula": "MnIn2F8", "space_group": "C2/m", "property": "infrared spectrum", "method": {"name": "r²SCAN+U (U = 1.7 eV on Mn), from the harmonic vibrations at Γ and the Born charges, with those charges from Berry phases, and with the electronic permittivity in HSE06", "program": "dft", "known_error": "In our tests of r²SCAN on 200 measured infrared and Raman lines of 41 crystals, half of the frequencies were within 1.6% and nine in ten within 7%, soft ones worst, but no intensity was compared with a measurement; none of those tests was on a magnet."}, "notes": ["In our tests HSE06's electronic permittivity was 5% below the measured one in MnO, and 7 to 25% below PBEsol+U's in four oxides.", "By symmetry, the optical modes are 9Ag + 6Bg, seen in Raman spectra alone; and 6Au + 9Bu, seen in infrared spectra alone.", "Only a few kinds of bond are examined in naming a mode's motion, so it may also stretch others.", "The lines are at their harmonic, transverse frequencies. Stability away from Γ wasn't calculated. Intensities are areas, averaged over directions and for a mole of the formula as it's written. A relative one has the largest as 100, and is null where symmetry forbids the line. Brackets give the direction of the field that is absorbed. Only the main shares of the kinetic energy are given.", "The remaining notes are on the crystal's structure and ground state.", "In our tests on five chlorides and bromides, the gap in r²SCAN with a U was up to 1.5 eV too narrow. We have tested no fluoride, whose gap may be several eV too narrow.", "r²SCAN+U can choose the wrong magnetic order, or give one to a crystal that really has none."], "caution": "Some of these results are doubtful; see the notes after them.", "values": {"infrared_active_lines": 15, "strongest_line_cm-1": 364, "its_intensity_km_per_mol": 513, "total_intensity_km_per_mol": 2592, "highest_polar_longitudinal_frequency_cm-1": 637, "lines": [{"frequency_cm-1": 70, "symmetry": "Ag", "relative_intensity": null, "raman_active": true, "kinetic_energy": "F 97%"}, {"frequency_cm-1": 78, "symmetry": "Au (∥ b)", "relative_intensity": 3, "raman_active": false, "kinetic_energy": "F 95%"}, {"frequency_cm-1": 84, "symmetry": "Bg", "relative_intensity": null, "raman_active": true, "kinetic_energy": "F 100%"}, {"frequency_cm-1": 118, "symmetry": "Bg", "relative_intensity": null, "raman_active": true, "kinetic_energy": "F 97%"}, {"frequency_cm-1": 122, "symmetry": "Ag", "relative_intensity": null, "raman_active": true, "kinetic_energy": "In 91%"}, {"frequency_cm-1": 134, "symmetry": "Au (∥ b)", "relative_intensity": 41, "raman_active": false, "kinetic_energy": "Mn 57%, F 43%"}, {"frequency_cm-1": 138, "symmetry": "Bu (⊥ b)", "relative_intensity": 32, "raman_active": false, "kinetic_energy": "F 86%"}, {"frequency_cm-1": 178, "symmetry": "Au (∥ b)", "relative_intensity": 19, "raman_active": false, "kinetic_energy": "F 43%, In 32%, Mn 25%"}, {"frequency_cm-1": 193, "symmetry": "Bg", "relative_intensity": null, "raman_active": true, "kinetic_energy": "F 66%, In 34%"}, {"frequency_cm-1": 205, "symmetry": "Bu (⊥ b)", "relative_intensity": 40, "raman_active": false, "kinetic_energy": "F 81%"}, {"frequency_cm-1": 206, "symmetry": "Ag", "relative_intensity": null, "raman_active": true, "kinetic_energy": "In 77%, F 23%"}, {"frequency_cm-1": 212, "symmetry": "Ag", "relative_intensity": null, "raman_active": true, "kinetic_energy": "F 88%"}, {"frequency_cm-1": 225, "symmetry": "Bu (⊥ b)", "relative_intensity": 9, "raman_active": false, "kinetic_energy": "Mn 70%, F 15%"}, {"frequency_cm-1": 228, "symmetry": "Au (∥ b)", "relative_intensity": 0, "raman_active": false, "kinetic_energy": "F 97%"}, {"frequency_cm-1": 230, "symmetry": "Bg", "relative_intensity": null, "raman_active": true, "kinetic_energy": "In 59%, F 41%"}, {"frequency_cm-1": 255, "symmetry": "Bu (⊥ b)", "relative_intensity": 14, "raman_active": false, "kinetic_energy": "Mn 63%, F 27%"}, {"frequency_cm-1": 288, "symmetry": "Au (∥ b)", "relative_intensity": 4, "raman_active": false, "kinetic_energy": "F 99%"}, {"frequency_cm-1": 291, "symmetry": "Bu (⊥ b)", "relative_intensity": 45, "raman_active": false, "kinetic_energy": "F 73%, Mn 15%", "motion": "stretches In–F and Mn–F"}, {"frequency_cm-1": 292, "symmetry": "Bg", "relative_intensity": null, "raman_active": true, "kinetic_energy": "F 99%", "motion": "stretches In–F"}, {"frequency_cm-1": 300, "symmetry": "Ag", "relative_intensity": null, "raman_active": true, "kinetic_energy": "F 99%", "motion": "stretches In–F"}, {"frequency_cm-1": 331, "symmetry": "Bu (⊥ b)", "relative_intensity": 45, "raman_active": false, "kinetic_energy": "F 76%, In 22%", "motion": "stretches In–F"}, {"frequency_cm-1": 364, "symmetry": "Au (∥ b)", "relative_intensity": 100, "raman_active": false, "kinetic_energy": "F 89%", "motion": "stretches In–F"}, {"frequency_cm-1": 368, "symmetry": "Bu (⊥ b)", "relative_intensity": 26, "raman_active": false, "kinetic_energy": "F 88%", "motion": "stretches In–F"}, {"frequency_cm-1": 400, "symmetry": "Ag", "relative_intensity": null, "raman_active": true, "kinetic_energy": "F 97%", "motion": "stretches In–F"}, {"frequency_cm-1": 411, "symmetry": "Bg", "relative_intensity": null, "raman_active": true, "kinetic_energy": "F 97%", "motion": "stretches In–F and Mn–F"}, {"frequency_cm-1": 417, "symmetry": "Ag", "relative_intensity": null, "raman_active": true, "kinetic_energy": "F 99%", "motion": "stretches In–F"}, {"frequency_cm-1": 446, "symmetry": "Ag", "relative_intensity": null, "raman_active": true, "kinetic_energy": "F 93%", "motion": "stretches In–F"}, {"frequency_cm-1": 470, "symmetry": "Bu (⊥ b)", "relative_intensity": 44, "raman_active": false, "kinetic_energy": "F 94%", "motion": "stretches In–F"}, {"frequency_cm-1": 565, "symmetry": "Bu (⊥ b)", "relative_intensity": 82, "raman_active": false, "kinetic_energy": "F 90%", "motion": "stretches Mn–F and In–F"}, {"frequency_cm-1": 571, "symmetry": "Ag", "relative_intensity": null, "raman_active": true, "kinetic_energy": "F 95%", "motion": "stretches In–F and Mn–F"}]}, "structure": {"cell": {"a": 8.867, "b": 6.678, "c": 5.153, "beta": 104.16}, "sites": [["Mn", "2a", 0, 0, 0], ["In", "4i", 0.3201, 0, 0.5631], ["F", "4i", 0.1661, 0, 0.7964], ["F", "4i", 0.4361, 0, 0.252], ["F", "8j", 0.1455, 0.1939, 0.2988]], "relaxed_in": "r²SCAN+U (U = 1.7 eV on Mn)", "starting_structure": "a calculated one from the Alexandria database"}, "ground_state": {"method": "r²SCAN+U", "program": "dft", "energy_above_hull_meV_per_atom": 21, "magnetic_order": "antiferromagnetic"}, "notes_on_the_results": {"notes": ["The second strongest line, at 565 cm⁻¹, is 82% as strong as the strongest, so a small error could make them change places.", "The Born charges, as means over directions and each element's atoms, are 2.44 for Mn, 3.24 for In and −1.12 for F. A line's dipole needn't follow from the mean Born charges, since their principal values run from −1.81 to −0.68 for F."]}, "run_times": {"this_property": ["r²SCAN+U finite-difference Γ-point phonons with their ground state (22 atoms, 48 k-points, spin-polarised): 2.1 min on 16 vCPUs (AMD EPYC).", "r²SCAN+U single point with Berry-phase polarisation, 21 runs (22 atoms, 5×5×5 k-mesh, spin-polarised): 11 s to 2.2 min each on 16 vCPUs, summing to 14 min.", "HSE06 single point (22 atoms, 18 k-points, spin-polarised): 50 s on 16 vCPUs (Intel Xeon).", "HSE06 DFPT permittivity and Born charges with their ground state (22 atoms, 18 k-points, further k-points of its own for the field's response, spin-polarised): 3.0 min on 32 vCPUs (AMD EPYC).", "Together these used 6.2 vCPU-hours."]}}